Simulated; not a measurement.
{"formula": "SrV2F6", "space_group": "P-31m", "property": "lattice thermal conductivity", "of": {"temperature_K": 600}, "method": {"name": "the phonons' Boltzmann equation with three-phonon, four-phonon and isotope scattering but none by spins, and wave-like tunnelling between branches, on forces from r²SCAN+U", "program": "The DFT code, phono3py 4.13 and FourPhonon 1.3, with our own scripts for the force constants", "known_error": "In our tests near 300 K, some in PBEsol, crystals that were too anharmonic for this method or had imaginary modes came out at 0.3 to 4 times the measured value."}, "notes": ["The crystal is taken as perfectly ordered, and any mixing of its elements on one kind of site, as in a solid solution, would usually lower the conductivity, and greatly if their masses differ widely.", "The forces are those of the antiferromagnetic state that was calculated, at 0 K. Heat that the spins carry is left out, and so is their scattering of phonons. That scattering would lower the lattice's part, above all where the spins are disordered. In our test at 300 K, MnF₂, MnO and MnTe, and NiO and Fe₂O₃ with a U, came out at 0.7 to 1.4 times their measured conductivities, but Cr₂O₃ at 3.4 times.", "Wavevectors q are in the reciprocal axes of the conventional cell.", "The remaining notes are on the crystal's structure and ground state.", "In our tests on five chlorides and bromides, the gap in r²SCAN with a U was up to 1.5 eV too narrow. We have tested no fluoride, whose gap may be several eV too narrow.", "r²SCAN+U can choose the wrong magnetic order, or give one to a crystal that really has none."], "caution": "Some of these results are doubtful; see the notes after them.", "values": {"conductivity_W_per_m_K": null}, "structure": {"cell": {"a": 5.397, "c": 5.287}, "sites": [["Sr", "1a", 0, 0, 0], ["V", "2d", "1/3", "2/3", 0.5], ["F", "6k", 0.3543, 0, 0.2833]], "relaxed_in": "r²SCAN+U (U = 1 eV on V)", "starting_structure": "a calculated one from the Alexandria database"}, "ground_state": {"method": "r²SCAN+U", "program": "dft", "energy_above_hull_meV_per_atom": 28, "magnetic_order": "antiferromagnetic"}, "notes_on_the_results": {"notes": ["The conductivity isn't settled, since in displacements as large as thermal motion's at 600 K the cubic forces are 32.4% of the harmonic ones, and we trust force constants of the lattice at rest only up to 30%. Its phonons' widths are on average 6.2% of their frequencies. The fitted force constants give no imaginary phonon.", "The solution itself came to 1.94 W/(m K), as a mean over directions. That and the figures below may be far off, and count as no values. In our tests, crystals that were too anharmonic mostly came out at 0.4 to 0.9 times their measured conductivities, but CuI at 4 times. The force constants were fitted to the forces in 100 randomly displaced supercells, with Born charges found by perturbation theory with PBEsol+U, on the crystal as relaxed in that, with a U of 2.4 eV on V.", "By direction, the solution came to 1.95 W/(m K) in the plane of a and b, and 1.94 along c.", "The heat capacity is 2.69 MJ/(m³ K). In displacements as large as classical thermal motion's, the cubic forces are 32% of the harmonic ones. The strongest bonds set that figure, which says little of a loosely held atom. Over all the modes, most of which carry little heat, the phonons' widths are on average 6.2% of their frequencies. Four-phonon collisions make 20% of the scattering of those that carry the heat.", "Half of the heat is carried by phonons below 55 cm⁻¹, and nine tenths below 146, in a spectrum that reaches 510 and whose widest gap runs from 255 to 317. Half is carried by free paths of over 7.4 nm, in modes that hold 1.4% of the heat capacity. Half is carried by phonons that are faster than 2.3 km/s, and half by those that live longer than 2.7 ps. These medians follow whichever modes still carry the heat, so more scattering can raise them.", "By frequency, in steps of 25 cm⁻¹ from zero, the shares of the heat are 15, 30, 22, 12, 8, 4, 1, 2 and 1%, with 5% above 225. By branch, counted from the lowest at each wavevector, the first 6 carry 27, 26, 22, 6, 4 and 3%, and the other 21 together 13%.", "These are the 8 modes with the largest shares of the heat on this mesh of 1,331 wavevectors, each with its number of equivalent wavevectors, its frequency, speed and lifetime, and their joint share: branch 3 at q = (1/11, 0, 0), ×6, 32 cm⁻¹, 4.9 km/s, 12 ps, 4.9%; branch 1 at q = (1/11, 0, 1/11), ×12, 16 cm⁻¹, 2.1 km/s, 30 ps, 3.7%; branch 2 at q = (1/11, 0, 1/11), ×12, 22 cm⁻¹, 3.0 km/s, 13 ps, 3.5%; branch 3 at q = (1/11, 0, 1/11), ×12, 45 cm⁻¹, 4.8 km/s, 5.1 ps, 3.3%; branch 2 at q = (1/11, 0, 0), ×6, 20 cm⁻¹, 3.0 km/s, 16 ps, 2.5%; branch 1 at q = (1/11, 0, 0), ×6, 13 cm⁻¹, 2.0 km/s, 28 ps, 1.9%; branch 1 at q = (1/11, 0, 2/11), ×12, 27 cm⁻¹, 2.9 km/s, 8.2 ps, 1.6%; branch 2 at q = (2/11, 0, 1/11), ×12, 35 cm⁻¹, 3.0 km/s, 7.8 ps, 1.5%. The modes nearest Γ also stand for the longer waves that the mesh misses, so their shares, and those of the lowest frequencies, depend on the mesh. The four-phonon rates are sampled at random, so the lifetime and share of a mode that is scattered mostly that way can be far off.", "It would be 21% higher without four-phonon scattering, the same with one isotope of each element, and the same by relaxation times. Tunnelling between modes gives 22% of it, or 0.42 W/(m K), which is left out of the shares of the heat above. Our own correction for the longest sound waves, which phono3py's mesh samples poorly, gives 8% of the conductivity. In grains of 100 nm, whose walls scatter every phonon, it is 1.73 W/(m K), or 89% as much. That includes 0.42 W/(m K) of tunnelling, which was calculated again with the walls' scattering added to the modes' widths. Of the heat in those grains, tunnelling aside, half is carried below 61 cm⁻¹ and nine tenths below 159, and the lowest three branches carry 71%. Tunnelling isn't calculated again for the mean values without four-phonon scattering and with one isotope of each element, but is held at 0.42 W/(m K).", "By the fitted force constants, the lowest optical mode at Γ is 99 cm⁻¹, with 69% of its kinetic energy on F and 31% on Sr; and the lowest mode of the waves that double the cell, at L, is 40 cm⁻¹, moving the atoms mostly perpendicular to c, with 40% of its kinetic energy on Sr, 37% on F and 23% on V. Under 40 cm⁻¹ the fit can be off by tens of cm⁻¹, and can hide a weak instability. A mode can be low because its atoms are heavy, so these shares needn't show which atom is held most loosely.", "At 600 K its phonons are strongly damped. Heat then also shifts their frequencies, which is left out, and can change the value by a third or more.", "A separate calculation of its harmonic spectrum, by frozen waves, found no imaginary mode at its own wavevectors."]}, "run_times": {"this_property": ["Drawing of randomly displaced supercells: 1 s on 4 vCPUs (AMD EPYC).", "r²SCAN+U single point, 82 runs (spin-polarised): from 7 s (36 atoms, 2×2×2 k-mesh) to 31 s (45 atoms, 16 k-points) on 16 vCPUs, summing to 21 min.", "r²SCAN+U single point, 22 runs (spin-polarised): from 20 s (27 atoms, 2×2×2 k-mesh) to 29 s (27 atoms, 12 k-points) on 4 vCPUs (AMD EPYC), summing to 9.2 min.", "PBEsol+U single point, 2 runs (9 atoms, spin-polarised): 8 s (81 k-points) and 13 s (7×7×7 k-mesh) on 4 vCPUs (AMD EPYC).", "PBEsol+U relaxation (9 atoms, 81 k-points, spin-polarised, 5 steps): 12 s on 4 vCPUs (AMD EPYC).", "PBEsol+U single point with band energies, 2 runs (9 atoms, 7×7×7 k-mesh, spin-polarised): 14 s (bands at 6 k-points) and 23 s (bands at 66 k-points) on 4 vCPUs (AMD EPYC).", "PBEsol+U DFPT permittivity and Born charges with their ground state (9 atoms, 5×5×5 k-mesh, further k-points of its own for the field's response, spin-polarised): 11 s on 16 vCPUs (AMD EPYC).", "phono3py and FourPhonon, phonon Boltzmann transport with three-phonon scattering and randomly sampled four-phonon processes, after a fit of force constants to given forces (9 atoms, 1,331 three-phonon q-points): 5.5 min on 16 vCPUs (AMD EPYC).", "Together these used 7.7 vCPU-hours."]}}